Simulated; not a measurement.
{"formula": "CaRhCuGe2", "space_group": "I-4m2", "property": "plasma frequency and Fermi velocity", "method": {"name": "r²SCAN", "program": "The DFT code and BoltzTraP2 26.3.1", "known_error": "In our tests on 28 metals, its plasma frequencies missed the measured ones by 13% in the median and were mostly too high, most of all in the magnets Fe and FeSn, at 1.7 and 2.6 times the measured."}, "notes": ["BoltzTraP2 interpolated the bands from 210 irreducible k-points. The sums over the Fermi surface are at 300 K, without spin–orbit coupling. The plasma frequency is Drude's, unscreened. All electrons are taken to have one mean free path λ, which isn't calculated. Correlations that make electrons heavier are left out."], "structure": {"cell": {"a": 4.131, "c": 10.343}, "sites": [["Ca", "2a", 0, 0, 0], ["Rh", "2c", 0, 0.5, 0.25], ["Cu", "2d", 0, 0.5, 0.75], ["Ge", "4e", 0, 0, 0.3759]], "relaxed_in": "r²SCAN", "starting_structure": "a calculated one from the Alexandria database"}, "values": {"plasma_frequency_eV": 5.01, "rms_fermi_velocity_1e5_m_per_s": 5.6, "resistivity_times_mean_free_path_1e-16_ohm_m2": 11.9, "lowest_plasma_frequency_eV": 4.96, "highest_plasma_frequency_eV": 5.11, "resistivity_times_mean_free_path_along_best_axis_1e-16_ohm_m2": 11.4, "resistivity_times_mean_free_path_along_worst_axis_1e-16_ohm_m2": 12.8}, "ground_state": {"method": "r²SCAN", "program": "dft", "energy_above_hull_meV_per_atom": 74, "magnetic_order": "none"}, "notes_on_the_results": {"notes": ["The plasma frequency is 4.96 eV in the ab plane and 5.11 along c, with a root mean square of 5.01. On their own k-mesh, these sums have 0.54 states per eV and atom at the Fermi level.", "The resistivity times λ is 11.4 × 10⁻¹⁶ Ω m² in the ab plane and 12.8 along c, with a harmonic mean of 11.9."]}, "run_times": {"this_property": ["r²SCAN single point with band energies, 3 runs (5 atoms, 512 k-points): from 10 s (bands at 89 k-points) to 19 s (bands at 320 k-points) on 4 vCPUs (AMD EPYC), summing to 44 s.", "BoltzTraP2, band interpolation and Boltzmann transport, 2 runs (5 atoms, 4 bands): 7 s (210 irreducible k-points) and 8 s (89 irreducible k-points) on 4 vCPUs (AMD EPYC).", "Together these used 3.9 vCPU-minutes."]}}